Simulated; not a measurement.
{"subject": "Segregation of Ge to the coincidence interface of Rh(111) with Ti-terminated TiN(111)", "series": ["Guests at the coincidence interface of Rh(111) with Ti-terminated TiN(111), in which the guest changes", "Ge at the interfaces of Rh (fcc), in which the other material or the faces that meet changes"], "method": "Plane-wave PAW r²SCAN, at a cutoff of 510 eV, with no spin–orbit coupling, zero-point energy or entropy. The periodic cell has 187 sites and one guest for every 1.00 nm² of the interface, 10.7 Å from its images. Its size is fixed, and its second interface, whose atoms are held, is 13.2 Å away across the Rh. The learned potential PET-MAD proposed forms at the interface from 27 starts. r²SCAN relaxed 7 of those forms, mostly the likeliest to be lowest. The perfect crystal, in a cell of 108 sites, was searched likewise. The starts had the guest both on sites and in holes, and an atom that it replaces goes to the perfect crystal. A guest beside a vacancy wasn't tried, and a large one may lie lower there. Nor was it tried on the sites of the TiN or inside that, where it may lie lower. Relaxations ran to 0.015 eV/Å, looser than the program's default, on 4 k-points with a Gaussian smearing of 0.25 eV. Each energy is a single point on 25 k-points, at a smearing of 0.15 eV, with a search for lower electronic states, extrapolated to no smearing. In those the program solves a few k-points and interpolates to the rest, which isn't its default, and the search's trials take a coarser mesh. The other cells' meshes are about as dense. The other methods are such single points on r²SCAN's lowest structures, scaled to their own volume of Rh: PBEsol (480 eV, lengths × 0.9943) and RPBE (480 eV, lengths × 1.0142). Neighbours are an element's atoms up to 1.25 times as far as its nearest. A segregation energy is a form's energy less that of the guest's lowest form in the perfect crystal, so a negative one means that the interface binds it. Whether the guest would dissolve or precipitate isn't tested.", "known_errors": "In our tests on 6 cases at interfaces, twice the area moved the lowest segregation energy by 0.04 eV on average (8% of the mean size, and at most 0.11 eV), and the change in the work of separation by 0.07 eV on average (8% of the mean size, and at most 0.18 eV). Harder searches on other potentials found a form over 0.05 eV lower, in the bulk or at the interface, in none of 20 random cases, and on the faces in 4 of 20. None of those tests had a compound wire or SiO2. ", "lab_check": "Too few measurements could be compared to pass or fail our segregation energies at interfaces. Against the only one, a loosely measured enthalpy at Al's interface with Al₂O₃, r²SCAN bound the guest too weakly, by 57% of the measured size.", "clean_interface": {"method": "r²SCAN", "surface_cells_of_wire_and_partner": [16, 13], "angle_between_their_shortest_lattice_vectors_deg": 13.9, "wire_strain_percent": 0, "partner_principal_strains_percent": [-0.4, -0.4], "wire_thickness_A": 13.2, "partner_thickness_A": 9.4, "wire_atoms_in_a_full_layer": 16, "wire_atoms_added_at_the_interface": 0, "wires_outer_layers": [{"atoms": 16, "spacing_from_the_partners_first_layer_A": 2.15}], "pairs_across_the_interface": {"Rh-N": {"shortest_A": 3.32}, "Rh-Ti": {"shortest_A": 2.34, "within_3.62_A": {"pairs_per_nm2": 54.0, "mean_A": 2.91}}}, "work_of_separation_J_m2": 5.56, "work_of_parting_one_layer_within_the_wire_J_m2": 3.4, "found_by": "learned potentials' searches over translations and the number of the wire's atoms, with the lowest forms relaxed in r²SCAN. The orientation and termination were chosen, and the interface was kept sharp."}, "in_the_perfect_crystal": [{"form": "in place of Rh", "r²SCAN": {"site_without_the_guest": {"neighbours": "12 Rh at a mean 2.69 Å", "Voronoi_volume_A3": 13.7}, "guest_to_neighbours_A": {"Rh": [2.68, 2.68, 2.68, 2.68, 2.68, 2.68, 2.68, 2.68, 2.68, 2.68, 2.68, 2.69]}, "guest_Voronoi_volume_A3": 13.7, "largest_move_of_the_host_A": 0.01, "guest_Bader_charge_e": 0.46, "guest_Hirshfeld_moment_muB": 0.0}, "PBEsol": {"guest_Hirshfeld_moment_muB": 0.0}, "RPBE": {"guest_Hirshfeld_moment_muB": 0.0}}], "at_the_interface": [{"form": "in place of Rh, 3.3 Å from the plane", "such_places_per_nm2": 3.0, "r²SCAN": {"site_without_the_guest": {"neighbours": "12 Rh at a mean 2.70 Å", "Voronoi_volume_A3": 13.9}, "guest_to_neighbours_A": {"Rh": [2.65, 2.66, 2.67, 2.67, 2.68, 2.69, 2.7, 2.7, 2.71, 2.72, 2.79, 2.82]}, "guest_Voronoi_volume_A3": 14.0, "largest_move_of_the_host_A": 0.03, "guest_Bader_charge_e": 0.4, "guest_Hirshfeld_moment_muB": 0.0, "segregation_energy_eV": -0.09}, "PBEsol": {"guest_Hirshfeld_moment_muB": 0.0}, "RPBE": {"guest_Hirshfeld_moment_muB": 0.0}}, {"form": "in place of Rh, 3.3 Å from the plane", "such_places_per_nm2": 3.0, "r²SCAN": {"site_without_the_guest": {"neighbours": "12 Rh at a mean 2.71 Å", "Voronoi_volume_A3": 14.0}, "guest_to_neighbours_A": {"Rh": [2.64, 2.66, 2.67, 2.69, 2.69, 2.7, 2.71, 2.71, 2.73, 2.74, 2.79, 2.8]}, "guest_Voronoi_volume_A3": 14.1, "largest_move_of_the_host_A": 0.05, "guest_Bader_charge_e": 0.4, "guest_Hirshfeld_moment_muB": 0.0, "segregation_energy_eV": -0.07}}, {"form": "in place of Rh, 3.3 Å from the plane", "such_places_per_nm2": 3.0, "r²SCAN": {"site_without_the_guest": {"neighbours": "12 Rh at a mean 2.71 Å", "Voronoi_volume_A3": 14.0}, "guest_to_neighbours_A": {"Rh": [2.65, 2.67, 2.68, 2.68, 2.7, 2.7, 2.74, 2.74, 2.74, 2.75, 2.75, 2.8]}, "guest_Voronoi_volume_A3": 14.1, "largest_move_of_the_host_A": 0.06, "guest_Bader_charge_e": 0.38, "guest_Hirshfeld_moment_muB": 0.0, "segregation_energy_eV": -0.06}}, {"form": "in place of Rh, 3.4 Å from the plane", "such_places_per_nm2": 3.0, "r²SCAN": {"site_without_the_guest": {"neighbours": "12 Rh at a mean 2.70 Å", "Voronoi_volume_A3": 13.9}, "guest_to_neighbours_A": {"Rh": [2.61, 2.62, 2.63, 2.67, 2.67, 2.68, 2.7, 2.71, 2.73, 2.76, 2.79, 2.87]}, "guest_Voronoi_volume_A3": 13.9, "largest_move_of_the_host_A": 0.07, "guest_Bader_charge_e": 0.4, "guest_Hirshfeld_moment_muB": 0.0, "segregation_energy_eV": -0.04}}, {"form": "in place of Rh, 3.3 Å from the plane", "such_places_per_nm2": 3.0, "r²SCAN": {"site_without_the_guest": {"neighbours": "12 Rh at a mean 2.70 Å", "Voronoi_volume_A3": 13.9}, "guest_to_neighbours_A": {"Rh": [2.63, 2.67, 2.68, 2.68, 2.68, 2.69, 2.71, 2.71, 2.72, 2.73, 2.73, 2.79]}, "guest_Voronoi_volume_A3": 13.9, "largest_move_of_the_host_A": 0.04, "guest_Bader_charge_e": 0.4, "guest_Hirshfeld_moment_muB": 0.0, "segregation_energy_eV": 0.01}}, {"form": "in place of Rh, 3.4 Å from the plane (the tightest site)", "such_places_per_nm2": 1.0, "r²SCAN": {"site_without_the_guest": {"neighbours": "12 Rh at a mean 2.68 Å", "Voronoi_volume_A3": 13.7}, "guest_to_neighbours_A": {"Rh": [2.61, 2.61, 2.62, 2.69, 2.69, 2.69, 2.69, 2.7, 2.7, 2.74, 2.74, 2.74]}, "guest_Voronoi_volume_A3": 13.7, "largest_move_of_the_host_A": 0.03, "guest_Bader_charge_e": 0.42, "guest_Hirshfeld_moment_muB": 0.0, "segregation_energy_eV": 0.03}}, {"form": "in place of Rh, 1.1 Å from the plane (the roomiest site)", "such_places_per_nm2": 3.0, "r²SCAN": {"site_without_the_guest": {"neighbours": "2 Ti at a mean 2.62 Å, 9 Rh at a mean 2.71 Å and 2 N at a mean 3.71 Å", "Voronoi_volume_A3": 14.2}, "guest_to_neighbours_A": {"Rh": [2.51, 2.57, 2.61, 2.63, 2.64, 2.67, 2.68, 2.75, 2.89], "Ti": [2.71, 2.96, 3.37]}, "guest_Voronoi_volume_A3": 14.2, "largest_move_of_the_host_A": 0.13, "guest_Bader_charge_e": 0.06, "guest_Hirshfeld_moment_muB": 0.0, "segregation_energy_eV": 0.34}}], "lowest_form": {"segregation_energy_eV": {"r²SCAN": -0.09, "PBEsol": -0.11, "RPBE": -0.1}, "agreement": "The methods agree on the sign. In r²SCAN, PBEsol and RPBE the interface binds the guest. They span 0.02 eV, or 18% of the largest."}, "cohesion": {"method": "The cell is parted between its two materials by 13 Å of vacuum, with a dipole correction, and relaxed. The change in the work of separation is the guest's energy on the faces less that in its lowest form at the interface (Rice and Wang's measure), so a positive one strengthens it and a negative one embrittles it. This is ideal brittle parting, with no plasticity, and it matters only as far as the guest gathers there. r²SCAN relaxed 4 of the potential's forms on the faces. The two materials stay joined at the cell's second interface.", "lab_check": "This sort missed its lab check, of the sign of a guest's effect on adhesion. With the guest in the lowest form that counted on either face, r²SCAN (in some cases r²SCAN+rVV10) had the right sign in 12 of 13 cases where it lowers a measured adhesion, and in 6 of 11 where it raises one (3 of 11 before we found values on oxides' faces unsound, and stopped counting them). With the guest kept on the wire's face those were 9 of 13 and 9 of 11. Most of the measurements are loose, and a bare face can be far more reactive than a real one.", "doubts": ["Some of these results are doubtful; see the notes after them."], "with_the_guest_on_the_face_of_the_wire": {"form": "in place of Rh, in the outermost plane of the face of Rh", "r²SCAN": {"site_without_the_guest": {"neighbours": "9 Rh at a mean 2.68 Å"}, "guest_to_neighbours_A": {"Rh": [2.66, 2.66, 2.66, 2.7, 2.7, 2.7, 2.7, 2.7, 2.7]}, "largest_move_of_the_host_A": 0.02, "guest_Bader_charge_e": 0.29, "guest_Hirshfeld_moment_muB": 0.01, "change_in_work_function_eV": -0.04, "segregation_energy_eV": -0.99}, "PBEsol": {"guest_Hirshfeld_moment_muB": 0.0}, "RPBE": {"guest_Hirshfeld_moment_muB": 0.0}, "change_in_work_of_separation_eV_per_guest": {"r²SCAN": -0.9, "PBEsol": -0.93, "RPBE": -0.8}}, "with_the_guest_on_the_face_of_the_other_material": {"form": "added, 1.9 Å beyond the outermost plane of the face of TiN", "r²SCAN": {"guest_to_neighbours_A": {"Ti": [2.58, 2.58, 2.58], "N": [3.53, 3.53, 3.53]}, "largest_move_of_the_host_A": 0.02, "guest_Bader_charge_e": -1.1, "guest_Hirshfeld_moment_muB": 0.13, "change_in_work_function_eV": 0.17}, "PBEsol": {"guest_Hirshfeld_moment_muB": 0.02}, "RPBE": {"guest_Hirshfeld_moment_muB": 0.06}}, "notes_on_the_results": {"doubts": ["In r²SCAN, PBEsol and RPBE, on the faces, the cell without the guest is magnetic, and the guest can change its moments.", "The clean Rh parts more easily within itself, so this isn't where the joint would break, and its own atoms may also gain by staying on the other face."]}}, "structure": {"about": "The lowest form at the interface, relaxed in r²SCAN, in Å, from the guest outwards. The interface is normal to z.", "cell": [[10.749, 0.0, 0.0], [-5.375, 9.309, 0.0], [5.375, -3.103, 22.64]], "atoms": "Ge 0.00 0.00 0.00; Rh 2.65 0.00 0.02; Rh 1.31 0.77 -2.18; Rh 1.29 2.33 0.00; Rh -1.33 -2.31 -0.01; Rh -1.38 2.30 0.00; Rh -0.02 -1.55 -2.20; Rh -1.38 0.76 -2.20; Rh -2.70 -0.01 0.01; Rh 1.36 -2.34 -0.02; Rh -1.28 -0.79 2.27; Rh -0.02 1.54 2.32; Rh 1.40 -0.82 2.31; Rh -0.04 3.09 -2.19; Rh 2.67 -1.56 -2.19; Rh 0.06 -3.13 2.16; Rh -2.72 -1.56 -2.19; Rh 2.63 1.62 2.28; Rh -2.76 1.49 2.28; Ti 0.35 -0.10 4.41; Rh 3.95 2.34 -0.01; Rh 3.99 0.77 -2.19; Rh -2.66 -3.02 2.27; Rh -0.04 4.63 0.02; Rh 2.64 3.10 -2.20; Rh 1.31 -0.79 -4.38; Rh -0.03 1.54 -4.39; Rh 4.01 -2.35 0.02; Rh -1.37 -0.77 -4.38; Rh -1.41 3.81 2.28; Rh -2.73 3.07 -2.20; Rh 1.32 -3.89 -2.20; Rh -1.37 -3.88 -2.20; Rh -4.07 2.28 -0.02; Rh -4.07 0.76 -2.19; Rh 4.01 -0.83 2.32; Rh 1.30 3.94 2.29; Rh -4.09 -0.76 2.32; Rh 2.72 -3.20 2.26; Ti -1.65 2.04 4.42; Ti -2.55 -0.84 4.39; Ti 1.21 2.70 4.42; Rh 5.33 -0.01 0.02; Ti -0.53 -2.96 4.41; Rh -2.72 4.60 -0.01; Rh 2.65 1.54 -4.39; Rh -0.02 -3.11 -4.38; Rh -2.73 1.54 -4.39; Ti 2.43 -2.23 4.40; Ti 3.29 0.55 4.40; N -0.88 -1.32 5.59; N -0.03 1.54 5.63; Rh 5.34 -1.56 -2.18; Rh 3.99 -0.79 -4.38; N 2.02 -0.58 5.60; Rh 1.31 3.87 -4.38; Rh -1.36 3.86 -4.38; Rh 4.00 -3.89 -2.18; Rh 2.67 -3.12 -4.37; Rh -4.12 3.81 2.15; Rh -2.72 -3.10 -4.37; Rh -4.07 -0.78 -4.38; Rh -5.51 1.54 2.26; N -2.90 0.82 5.60; Ti -4.53 1.30 4.40; Rh -0.01 -0.01 -6.58; Rh -5.42 3.08 -2.19; Rh 5.38 -3.09 2.31; N 1.18 -3.44 5.55; N 2.86 2.24 5.59; Ti 4.11 3.36 4.40; Ti -1.27 0.34 6.80; Ti 1.69 -5.08 4.40; N -2.08 3.70 5.60; Ti 0.79 -1.79 6.78; Ti 1.62 1.07 6.80; Rh -1.36 -2.30 -6.55; Rh 6.70 -2.32 0.02; Rh 1.36 -2.36 -6.55; Rh 2.66 -0.03 -6.58; Rh -4.06 3.86 -4.37; Rh 1.30 2.33 -6.59; Ti 5.34 -1.56 4.42; Rh -1.38 2.30 -6.59; Rh -5.40 4.65 -0.05; Rh -2.74 -0.01 -6.58; Rh -5.43 1.53 -4.37; N -1.70 -4.23 5.55; N 4.09 -2.74 5.58; N 4.96 0.12 5.58; Ti -0.45 3.21 6.80; Ti -2.11 -2.53 6.79; Rh 5.35 -3.11 -4.38; Ti 4.54 -4.40 4.40; Ti 3.69 -1.07 6.80; Ti -3.33 2.50 6.78; N -4.96 2.99 5.55; Rh 6.68 -3.88 -2.18; Rh 4.02 -2.35 -6.57; Rh -4.10 2.29 -6.55; Rh -4.06 -2.31 -6.57; Rh -0.02 4.66 -6.58; N 0.38 -0.13 8.06; Rh -6.76 3.96 2.15; Ti -0.03 -4.67 6.75; Ti 2.86 -3.94 6.78; Ti 4.53 1.78 6.78; Rh -2.69 4.61 -6.55; N -2.51 -0.86 8.04; N -1.68 2.02 8.05; Rh -5.43 -0.03 -6.57; N -0.45 -3.00 8.02; N 1.21 2.74 8.06; N 2.44 -2.27 8.03; N 3.28 0.60 8.04; Rh -6.76 3.87 -4.37; Rh 0.07 -1.56 -8.83; Rh -1.34 0.75 -8.88; Rh 1.31 0.80 -8.88; N 6.99 -2.06 5.58; Rh 8.01 -4.63 -0.02; N -4.57 1.30 8.03; Rh -2.67 -1.51 -8.84; Ti 7.39 -3.75 4.40; Rh 2.69 -1.64 -8.84; Rh -0.06 3.07 -8.88; Ti -0.85 -1.33 9.30; Ti -0.03 1.54 9.33; Ti 5.75 -3.24 6.80; Ti 6.59 -0.37 6.80; Ti 2.05 -0.60 9.30; N 4.11 3.45 8.02; Rh -5.40 4.65 -6.51; N 1.62 -5.14 8.02; N 6.16 -4.92 5.60; Rh -6.79 2.31 -6.55; Rh -2.77 3.00 -8.83; Ti -2.92 0.81 9.29; N 5.34 -1.56 8.04; Rh -4.15 0.78 -8.84; Ti 1.20 -3.47 9.28; Ti 2.87 2.27 9.30; N 4.50 -4.42 8.04; Rh -1.36 5.35 -8.84; Rh -5.41 -1.56 -8.87; Ti 4.09 -2.75 9.28; Ti 4.94 0.12 9.28; N -1.24 0.32 10.53; N 0.81 -1.81 10.48; N 1.63 1.10 10.53; Rh -5.49 3.12 -8.71; Ti -4.98 2.98 9.28; N -2.09 -2.54 10.47; Rh -4.04 5.33 -8.71; N -0.48 3.20 10.53; Ti -0.90 -1.32 -10.97; Ti -0.03 1.54 -10.99; Ti 2.03 -0.57 -10.96; N 3.70 -1.06 10.50; Rh -6.82 0.78 -8.84; N -3.36 2.48 10.48; Ti 3.27 -5.62 9.30; Ti -2.89 0.81 -10.96; Rh -8.09 4.69 -6.55; N -0.03 -4.67 10.45; N 7.40 -3.72 8.03; N 2.84 -3.95 10.47; N 4.53 1.80 10.47; Ti 7.82 -5.39 6.78; Ti -2.07 3.73 -10.97; Ti -3.79 -2.06 -10.97; Ti 7.00 -2.05 9.28; Ti 0.77 4.38 -10.96; Ti 4.11 -2.72 -10.97; Ti 6.16 -4.90 9.29; Rh -6.68 5.48 -8.71; Ti -4.91 2.94 -10.97; N 5.73 -3.24 10.50; Ti -5.79 0.09 -10.97; N 6.60 -0.39 10.50; Rh -8.15 3.18 -8.83; Ti -4.18 5.93 -10.97; Ti 9.06 -4.20 9.28; Ti -7.87 2.22 -10.97; Rh -9.39 5.49 -8.84; Ti -7.13 5.06 -10.97; N 7.82 -5.36 10.48"}, "run_times": ["relaxations with the learned potential PET-MAD, which propose the guest's sites, 3 runs (108 to 187 atoms): 120 to 272 s each on 16 vCPUs (AMD EPYC).", "r²SCAN relaxation, 3 runs (108 to 109 atoms): 114 to 351 s each on 8 vCPUs (AMD EPYC, Intel Xeon).", "r²SCAN single point, with a search for lower electronic states, in the DFT code, 3 runs (108 to 187 atoms): 35 to 129 s each on one H200.", "r²SCAN single point, with a search for lower electronic states, in the DFT code, 6 runs (108 to 187 atoms): 447 to 4,786 s each on 16 vCPUs (Intel Xeon).", "PBEsol stresses of the perfect crystal, for its lattice, in the DFT code (1 atoms): 6 s on 16 vCPUs (AMD EPYC).", "PBEsol single point, with a search for lower electronic states, in the DFT code (108 atoms): 206 s on 16 vCPUs (AMD EPYC 9755).", "PBEsol single point, with a search for lower electronic states, in the DFT code, 5 runs (108 to 188 atoms): 25 to 126 s each on one H100.", "RPBE stresses of the perfect crystal, for its lattice, in the DFT code (1 atoms): 5 s on 16 vCPUs (AMD EPYC).", "RPBE single point, with a search for lower electronic states, in the DFT code (108 atoms): 298 s on 16 vCPUs (AMD EPYC 9755).", "RPBE single point, with a search for lower electronic states, in the DFT code, 2 runs (108 to 187 atoms): 24 to 74 s each on one H200.", "r²SCAN relaxation (187 atoms): 13 s on one H200.", "r²SCAN relaxation, 8 runs (187 atoms): 213 to 361 s each on 16 vCPUs (AMD EPYC, AMD EPYC 9755, Intel Xeon).", "r²SCAN single point, with a search for lower electronic states, in the DFT code, 5 runs (187 to 188 atoms): 79 to 122 s each on one H100.", "PBEsol single point, with a search for lower electronic states, in the DFT code, 2 runs (187 atoms): 68 to 77 s each on one H200.", "RPBE single point, with a search for lower electronic states, in the DFT code, 5 runs (187 to 188 atoms): 54 to 122 s each on one H100.", "r²SCAN relaxation, 6 runs (187 to 188 atoms): 49 to 75 s each on one H100."]}